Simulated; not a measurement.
{"formula": "YSeS", "space_group": "P2_1/c", "property": "band gap", "method": {"name": "HSE06, without phonons or spin–orbit coupling", "program": "our DFT code", "known_error": "In our tests HSE06 closed several narrow gaps, of up to 0.3 eV, and an optical one of 0.75 eV. A zero can also be false where the real crystal has a lower symmetry."}, "notes": ["The calculation keeps the crystal's symmetry, so it could miss a gap that needs orbitals or charges to order, or atoms to pair."], "structure": {"cell": {"a": 8.033, "b": 3.992, "c": 8.096, "beta": 90.16}, "sites": [["Y", "4e", 0.2144, 0.2192, 0.3728], ["Se", "4e", 0.4978, 0.6937, 0.3794], ["S", "4e", 0.1305, 0.7405, 0.1257]], "relaxed_in": "r²SCAN", "starting_structure": "a guess, made by putting other elements into another crystal's structure, and relaxing or resizing it with learned potentials"}, "values": {"band_gap_eV": 0.0}, "ground_state": {"method": "r²SCAN", "program": "our DFT code", "energy_above_hull_meV_per_atom": 51, "band_gap_eV": 0.0, "magnetic_order": "none"}, "repeats": [{"of": "relaxation and ground state", "report": ["VASP relaxed YSeS again in r²SCAN, from our DFT code's structure but with its own starting spins, with VASP's own PAW files and energies of the elements. Our DFT code's values are in brackets.", "It has space group P2_1/c, with a = 8.023 Å (8.033 Å), b = 3.992 Å (3.992 Å), c = 8.116 Å (8.096 Å), β = 90.20° (90.16°), and no atom shifted by more than 0.009 Å within the cell.", "Formation energy: −1.901 eV per atom (−1.898).", "Volume: 21.66 Å³ per atom (21.64).", "Gap in HSE06: 0.00 eV (0.00).", "Gap in r²SCAN: 0.00 eV (0.00).", "For the gap, VASP ran HSE06 on a coarse k-mesh. Its gap is corrected by the change in our DFT code's from that mesh to the ground state's, which is −0.06 eV."], "run_times": {"this_calculation": ["The learned potential PET-OMat, finite-difference Hessian to precondition DFT's relaxation (12 atoms): 9 s on 4 vCPUs (AMD EPYC).", "Our DFT code, HSE06 single point with band energies (12 atoms, 12 k-points, bands at 3 k-points): 14 s on 16 vCPUs (AMD EPYC)."]}}], "notes_on_the_results": {"notes": ["The valence and conduction bands overlap, by at least 0.05 eV.", "The remaining notes are on the crystal's structure and ground state.", "Another structure of this formula, one from Alexandria in space group Immm, lies 35 meV per atom below the crystal."]}, "run_times": {"this_property": ["Our DFT code, HSE06 single point with band energies (12 atoms, 72 k-points, bands at 6 k-points): 45 s on 16 vCPUs (AMD EPYC)."]}}